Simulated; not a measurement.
{"defect": "a dangling bond on N, backed by two Si", "passivant": "O in place of the N", "place": "0.2 Å into the Si from interface 2, Si(110) under nitrided SiO₂", "stack": "nitrided SiO₂ on Si(110)", "series": ["one dangling bond's passivants (at H131, a dangling bond on N, backed by two Si) in a stack of nitrided SiO₂ on Si(110), by the passivant", "O in place of the X (X is the site's own atom), at the dangling bond that H131 leaves in a stack of nitrided SiO₂ on Si(110), and in stacks of the same bonding, by the channel's share of Ge"], "model": "The clean cell has 235 atoms and is 10.9 × 11.5 Å in the plane. It repeats 19 Å of Si and 13 Å of amorphous SiO₂, with no vacuum. In the plane the Si has r²SCAN's lattice constant (a = 5.444 Å). The film is one small, fully bonded network of about 2.3 g/cm³, which stands in for the glass. It has five N atoms near interface 1 and three near interface 2, but its band edges and permittivity are taken as the pure oxide's. The channel's atoms with one, two and three bonds to O or N number 11, 0 and 0 at interface 1, and 10, 0 and 1 at interface 2. The cell is one of 48 networks that were annealed by switching bonds under a model of springs, with four H atoms on chosen sorts of site. The learned potential PET-MAD relaxed the lowest, and r²SCAN chose among eight for a low energy, a clean gap, a small field in the channel and a usual density. The cell was aged until 47 anneals and pushes with PET-MAD proposed nothing that r²SCAN put 0.01 eV lower. r²SCAN then relaxed its atoms and its period. A real interface has many local structures, and this is only one.", "method": "Plane-wave PAW DFT in our DFT code, with waves that fade out about a cutoff of 510 eV and end at 561, the one k-point (¼, ¼, ¼) and 0.01 eV of Gaussian smearing. The meta-GGA r²SCAN and the screened hybrid HSE06 each relaxed all the atoms, at a fixed lattice. The learned potential PET-MAD, which knows no charge, relaxed 21 starts of the bare defect and 15 with the passivant, and proposed their forms. Rough neutral single points, and then the relaxed states' orbitals, suggested which charges could be stable with the Fermi level between about -1.6 and 2.7 eV on HSE06's scale below. No charge past ±4 was tried, nor past ±2 in a cell that differs from the clean one only by an O atom or an added H. r²SCAN relaxed the likeliest forms, and any that were built by rule, with the charge +4, +1, 0 or −1 when bare and +2, +1, 0 or −2 with the passivant. HSE06 relaxed the lowest of them, and further starts. Each charge's lowest state was then solved again with a free spin and a search for lower electronic states. A charge counts only if it stays at the defect, and its periodic images are removed by this study's own solution of Komsa and Pasquarello's model for layered dielectrics. The single points are only of the charges that HSE06 holds. So small a cell can't show a shallow level. A layer's band edges are calculated apart, in the same functional on a k-mesh, and lined up by the potential at its inner atoms. They are the bulk material's, and lack a thin layer's confinement, though a monolayer's are those of the lone sheet. A crystal's have r²SCAN's shift from spin–orbit coupling, which nothing else has, and a glass's lie in the tails of its bands. No energy has vibrations or temperature.", "known_errors": "Against 10 measured activation energies of H₂'s reaction with dangling bonds and of the H's loss, with zero-point terms, HSE06 was 0.35 eV off on average (16% of their size). That missed our marks, but beat predicting no change between like cases. The others' mean misses were: HISS 0.36 eV (17%), r²SCAN 0.39 eV (18%). At the Si and Ge of a channel, its barriers counted from H₂ in the gas were on average 0.33 eV too low (21%), and its energies to free an H atom 0.48 eV too high (18%). Some of the measured barriers count from H₂ dissolved in the oxide, which could move that first error by 0.1 eV (6%) either way. Those are all in Si, SiGe, SiC or SiO₂, and no other material's, passivant's or step's energy was checked. r²SCAN's anharmonic X–H stretches were on average 2.6% from 12 measured ones, some of them on free surfaces. That failed our check, as it did no better between like cases than predicting no change. Against 10 measured levels of dangling bonds at Si and SiC under SiO₂, HSE06 was 0.58 eV off on average (28% of the gap). That failed our check, as it did no better between like cases than predicting no change. On Si its +1/0 levels were on average 0.31 eV too low (28%), and its 0/−1 levels 0.13 eV too high (12%). On SiC those of a C adatom over a second-layer C, which may not be the measured centre, were 2.01 eV too high (62%). Against 46 measured levels of main-group defects in bulk crystals, placed in the middle of such stacks' channels, HSE06 gave a value for 43, and was 0.13 eV off on average (7% of the gap). That missed our marks, but beat predicting no change between like cases. Against 24 measured levels of transition metals placed likewise, HSE06 was 0.18 eV off on average (13% of the gap). That passed our check. Against 9 measured levels in insulators, which are less surely assigned, HSE06 gave a value for 7, and was 0.54 eV off on average (8% of the insulator's calculated gap), mostly too low. That missed our marks, but beat predicting no change between like cases. Against 36 measured valence offsets at insulators, HSE06 was 0.73 eV off on average (36% of their size), mostly too low. That missed our marks, but beat predicting no change between like cases. HSE06's isotropic hyperfine couplings were a median of 22% from 9 measured ones. That missed our marks, but beat predicting no change between like cases. A 4×4 k-mesh moved r²SCAN's formation energies of seven defects by up to 0.03 eV (about 1%) in a stack on Si that is 12 Å wide, and a Si vacancy's by 0.18 eV (about 5%) in one of 11 Å. The search for forms had one round unless the method says two, and it can miss a lower one, above all in a glass. After one round, a harder search put some charge over 0.1 eV lower in r²SCAN in 18 of 70 random defects, by 0.55 eV on average (19% of those formation energies) and up to 1.3. After two, a third round did so in 8 of 50 others, by 0.47 eV on average (23% of those formation energies) and up to 1.0. A state with fewer than two unpaired electrons had our DFT code's light search for lower electronic states, and its standard one lowered none of 180 such states. In 139 defects, VASP's r²SCAN levels on the same structures differed by 0.02 eV on average (0.8% of the first layer's HSE06 gap). In 73 cases drawn at random, a wider search from another seed found a passivated form over 0.1 eV lower in r²SCAN for 21, by up to 3.44 eV (74% of its binding energy). In 69 cases, VASP's r²SCAN binding energy on the same structures differed by 0.03 eV on average (0.5%).", "notes": ["Where a charge has rebonded, that goes into its binding and reaction energies too.", "Bare: In HSE06's charge +1 and 0 every held start rebonded, so that the defect left the site at which it was made, or spread into the glass. A level to a charge that stayed includes that rearrangement, which needn't be undone when the carrier returns.", "Bare: At a level outside the gap of Si, one of the two charges would in time give its carrier to those bands. It stays at the defect here, since this thin cell's gap is wider or its own atoms hold it.", "With the passivant: None of the other charges that were tried gave HSE06 a deep level in that range. This cell can't show a shallow level.", "With the passivant: The defect may have further levels in its own layer's wider gap, since a charge whose orbital lies in the bands of Si can't be kept on it here."], "conventions": "Edges, levels and orbitals count from each functional's own valence edge of Si, where that layer comes nearest to the bare defect. A built-in field makes that edge vary with depth, which moves any energy that changes the charge. A binding energy is what it takes to remove the passivant, and a reaction energy is negative where passivation gives energy off. An energy at an edge or at mid-gap has the Fermi level there in Si, and each defect in its lowest held charge. Atoms keep their numbers in the clean stack, added ones follow those, and z runs across the layers. Each near atom is at its periodic image nearest the defect, so a bond may cross the cell's edge. An IAO charge is an atom's charge in our DFT code's intrinsic atomic orbitals.", "band_edges_eV": {"HSE06": {"Si": {"valence": 0.0, "conduction": 1.13}, "amorphous SiO₂": {"valence": -3.64, "conduction": 3.83}}, "HISS": {"Si": {"valence": 0.0, "conduction": 1.41}, "amorphous SiO₂": {"valence": -4.14, "conduction": 4.4}}, "TASK": {"Si": {"valence": 0.0, "conduction": 1.0}, "amorphous SiO₂": {"valence": -3.44, "conduction": 5.05}}, "r²SCAN": {"Si": {"valence": 0.0, "conduction": 0.76}, "amorphous SiO₂": {"valence": -3.07, "conduction": 3.29}}, "G₀W₀ from HSE06, in the bulk crystal, on HSE06's scale, with no like correction to the defect's levels": {"known_error": "G₀W₀'s edges aren't shown to be better than the hybrids'. It has no vertex terms or vibrations, its gap of Si is 1.41 eV, or 26% over the 1.12 measured at room temperature, and a start from r²SCAN made seven crystals' gaps 6 to 15% narrower.", "Si": {"valence": -0.55, "conduction": 0.86}}}, "reaction_energy_at_mid-gap_eV": {"exchanging atoms with O₂ molecules and N₂ molecules": {"HSE06": -3.59, "HISS": -3.73, "r²SCAN": -3.53}}, "effect on the gap of Si": {"bare, it has a deep level in the gap, with a charge that has rebonded; with the passivant, it is neutral across the gap": ["HSE06", "HISS", "r²SCAN"]}, "lowest_held_charges_as_the_Fermi_level_rises_through_that_gap": {"bare": {"HSE06": ["+1", "0"], "HISS": ["+1", "0"], "TASK": ["+1", "0"], "r²SCAN": ["+1", "0"]}, "passivated": {"HSE06": ["0"], "HISS": ["0"], "r²SCAN": ["0"]}}, "charge_transition_levels_eV": {"bare": {"+1/0": {"HSE06": 0.59, "HISS": 0.67, "TASK": 0.4, "r²SCAN": 0.34}, "0/−1": {"HSE06": 1.39, "HISS": 1.7, "TASK": 1.13, "r²SCAN": 1.12}}, "passivated": "No deep level was found."}, "agreement_of_the_functionals": {"all_give_the_reaction_with_the_elements_one_sign": true, "all_give_one_effect_on_the_gap": true}, "bare_at_mid-gap_in_HSE06": [{"charge": "+1", "net_spin_moment_mu_B": 0, "atoms": [{"atom": "N130", "bonds_angstrom": {"Si3": 1.689, "Si160": 1.744, "Si1": 1.78}, "bond_angles_degrees": [104.1, 118.7, 129.4], "iao_charge": -1.06, "iao_charge_in_the_clean_stack": -1.04}, {"atom": "Si1", "bonds_angstrom": {"O199": 1.606, "N130": 1.78, "Si7": 2.317, "Si23": 2.403}, "bond_angles_degrees": [92.7, 101.7, 110.4, 111.1, 118.3, 122.8], "iao_charge": 0.9, "iao_charge_in_the_clean_stack": 0.51}, {"atom": "Si3", "bonds_angstrom": {"N130": 1.689, "Si4": 2.312, "Si14": 2.318}, "bond_angles_degrees": [116.7, 117.7, 125.4], "iao_charge": 0.63, "iao_charge_in_the_clean_stack": 0.4}], "new_bonds_angstrom": {"Si1–N130": 1.78}, "broken_bonds_angstrom": {"Si1–Si3": 2.74}, "largest_move_of_a_host_atom_angstrom": {"within 5 Å": 1.26, "beyond": 0.32}, "localised_orbitals": [{"eV": 0.75, "spin": "both", "filling": 0.0, "share_on_the_near_atoms": 0.63, "largest_shares": {"Si3": 0.35}}], "included_correction_for_periodic_images_eV": 0.03}], "passivated_in_HSE06": [{"charge": "0", "net_spin_moment_mu_B": 0, "atoms": [{"atom": "O236", "bonds_angstrom": {"Si160": 1.606, "Si3": 1.642}, "bond_angles_degrees": [140.4], "iao_charge": -0.9}], "new_bonds_angstrom": {"Si3–O236": 1.64, "Si160–O236": 1.61}, "largest_move_of_a_host_atom_angstrom": {"within 5 Å": 0.09, "beyond": 0.07}, "included_correction_for_periodic_images_eV": 0.0, "near_atoms_angstrom": {"O236": [0.0, 0.0, 0.0], "Si160": [0.71, 1.26, -0.7], "Si3": [-1.07, -0.35, 1.19], "O180": [0.86, 0.81, -2.23], "O224": [2.17, 1.51, -0.08], "N129": [-0.11, 2.78, -0.64], "O232": [0.22, -2.35, -2.02], "Si1": [-2.39, 1.59, 1.21], "Si14": [0.34, -0.5, 3.08], "O194": [2.25, -2.52, -0.37], "Si4": [-2.17, -2.45, 1.07], "Si7": [-0.93, 3.37, 0.82], "Si2": [3.06, 1.43, 1.29], "O199": [-3.26, 1.69, -0.18], "Si24": [1.65, 1.47, 3.11], "Si146": [1.26, -3.38, -1.31], "Si156": [2.07, 0.43, -3.23]}}], "charges_tried_and_not_held_with_the_passivant": {"HSE06": {"+1": "a hole lay in the stack's own filled states, wholly or in part"}, "r²SCAN": {"+2": "a hole lay in the stack's own filled states, wholly or in part", "+1": "a hole lay in the stack's own filled states, wholly or in part", "−2": "an electron lay in the stack's own empty states, wholly or in part"}}, "run_times": ["r²SCAN relaxation in our DFT code, 17 runs (234 to 235 atoms): 43 to 754 s each on 16 vCPUs (AMD EPYC, Intel Xeon, Intel Xeon 6975P-C).", "search of the defect's forms with the learned potential PET-MAD, 2 runs (234 atoms): 220 to 421 s each on 16 vCPUs (AMD EPYC).", "r²SCAN single point with a search for lower states in our DFT code, 5 runs (234 to 235 atoms): 89 to 229 s each on 16 vCPUs (AMD EPYC, Intel Xeon).", "r²SCAN rough single points on the proposed forms in our DFT code, 3 runs (234 atoms): 63 to 73 s each on 16 vCPUs (AMD EPYC, Intel Xeon).", "HSE06 relaxation in our DFT code, 2 runs (234 to 235 atoms): 224 to 576 s each on 16 vCPUs (AMD EPYC).", "HSE06 single point with a search for lower states in our DFT code, 4 runs (234 to 235 atoms): 28 to 41 s each on one H200.", "HSE06 relaxation in our DFT code, 4 runs (234 atoms): 15 to 21 s each on one H200.", "HISS single point with a search for lower states in our DFT code, 3 runs (234 atoms): 48 to 88 s each on one H200.", "HISS single point with a search for lower states in our DFT code (235 atoms): 48 s on one H100.", "TASK single point with a search for lower states in our DFT code, 4 runs (234 to 235 atoms): 95 to 410 s each on 16 vCPUs (AMD EPYC, Intel Xeon).", "HSE06 relaxation in our DFT code (234 atoms): 13 s on one H100.", "HSE06 single point with a search for lower states in our DFT code (234 atoms): 833 s on 32 vCPUs (Intel Xeon).", "HISS single point with a search for lower states in our DFT code (234 atoms): 498 s on 32 vCPUs (AMD EPYC)."]}